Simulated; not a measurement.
{"formula": "CsSb(PO4)2", "space_group": "P-3", "property": "point defect", "of": {"defect": "Si on Sb's site"}, "method": {"name": "r²SCAN supercell at one k-point, searched from several starting structures in PBEsol, relaxed in VASP, given its energies by single points in our DFT code, corrected for its size, and set against HSE06's band edges", "program": "VASP 6.6.1 for the supercells' structures, with our DFT code for their energies, our DFT code for the band edges and the permittivity, and pydefect 0.10.1 for the correction", "known_error": "Twenty-four acceptors' levels were 0.26 eV from measured ones on average, and mostly too deep, and localised holes were up to 0.8 eV too deep; formation energies were 0.5 eV off for Schottky and Frenkel pairs, nearly all in halides, and a like calculation of neutral oxygen vacancies was 0.8 eV off. All those tests but the oxygen vacancies' had VASP's energies for the supercells, and not our DFT code's. The cells weren't relaxed again in our DFT code, which would usually change the energies only slightly. A capture's relaxation and emission peak are more sensitive to that."}, "notes": ["Charges from +1 to −1 were calculated, in a supercell of 48 atoms whose images lie 9.7 Å apart. There, at one mean-value k-point, away from Γ, VASP relaxed nine defect structures with PBEsol, and then, with r²SCAN, the best at each charge that the defect held. A relaxation stops, often at its first step in the second functional, once it is predicted to gain under 4 meV more in the first or 8 meV in the second, and that gain is counted. One that runs out of steps may have up to 50 meV left. The size correction (after Kumagai and Oba) uses a static permittivity of 6.0 to 6.7 by axis.", "The remaining notes are on the crystal's structure and ground state.", "The gap in r²SCAN is typically 20 to 30% too narrow, by our tests."], "caution": "Some of these results are doubtful; see the notes after them.", "structure": {"cell": {"a": 4.851, "c": 9.269}, "sites": [["Cs", "1a", 0, 0, 0], ["Sb", "1b", 0, 0, 0.5], ["P", "2d", "1/3", "2/3", 0.3123], ["O", "2d", "1/3", "2/3", 0.1528], ["O", "6g", 0.0551, 0.3498, 0.3745]], "relaxed_in": "r²SCAN", "starting_structure": "a measured one from the Crystallography Open Database"}, "values": {"host_band_gap_eV": 5.24, "stable_charges": [0, -1], "further_charges_may_be_stable": true, "transition_levels": [{"charges": "0/-1", "above_valence_band_eV": 2.26, "below_conduction_band_eV": 2.98, "kind": "hole localised at the defect"}], "formation_energy_with_fermi_level_at_valence_band_top_eV": {"0": 1.14, "-1": 3.4}, "formation_energy_with_fermi_level_in_mid_gap_eV": 0.78, "growth_for_these_energies": {"favours_the_defect": "most", "chemical_potentials_from_elements_at_0_K_eV": {"Si": -6.86, "Sb": -3.17}, "in_equilibrium_with": ["O₂ gas at 1000 K and 1 bar", "solid SiO₂ from the Materials Project", "solid Cs₂SiP₄O₁₃ (structure by analogy)"]}, "unpaired_electrons": {"0": 1, "-1": 0}, "capture_of_a_carrier": {"charge_before": 0, "captures": "electron", "zero_phonon_line_eV": 2.98, "relaxation_energy_eV": 1.29, "mean_phonon_energy_meV": 86, "huang_rhys_factor": null, "classical_barrier_to_nonradiative_capture_eV": 0.55, "emission_peak_if_radiative_eV": 1.69, "emission_width_at_300_K_eV": 0.81}}, "ground_state": {"method": "r²SCAN", "program": "our DFT code", "energy_above_hull_meV_per_atom": 0, "magnetic_order": "none"}, "notes_on_the_results": {"notes": ["Aligned by the mean electrostatic potential, HSE06's valence-band top lies 0.84 eV below r²SCAN's, and its conduction-band bottom 0.40 eV above r²SCAN's, whose gap is 4.00 eV with the supercell's settings. These values leave out spin–orbit coupling, which hardly changes the ground state's gap. Unless it is said below, a deep level stays put while those edges move, so its depth changes by that edge's shift.", "The formation energies and levels are from single points in our DFT code with r²SCAN, at the same k-point, on the structures that VASP relaxed: the perfect cell's and the defect's at charges of +1, 0 and −1, and also as the trapped hole distorts it. The elements' energies are our DFT code's too, as the chemical potentials are. The structures, the spins, the orbitals that decide which states count and the relaxation that follows a capture are VASP's. So are r²SCAN's own gap and band edges above, and the energy by which the perfect crystal traps a carrier, which therefore compares only roughly with the energies here.", "At the level (0/−1) the hole is localised on a single O (one with 3 Cs and 1 P neighbours). Its energy is taken from the orbital that it empties, in the distorted cell with that orbital filled, since r²SCAN would spread it out, and moves with the valence-band top from r²SCAN to HSE06. It isn't known whether the defect can turn positive, since no starting structure put a second hole into the first one's distortion.", "At a charge of −1, it has 6 O at 1.77 Å, where Sb had 6 O at 1.96 Å. At a charge of 0 the defect has the localised hole. 66% of its orbital is on one O, with 24% on another O nearby. The first O's bond to P, of 1.48 Å, lengthens by 0.06 Å, and its 3 bonds to Cs, of 3.08 to 3.22 Å, lengthen by between 0.08 and 0.28 Å. The O moves 0.22 Å relative to those neighbours.", "At a charge of 0 the defect can capture an electron from the conduction-band bottom, which frees 2.98 eV. The atoms then move, by 3.7 amu^½ Å in mass-weighted distance, and give 1.29 eV to phonons, so the emission peaks at 1.69 eV. Of that relaxation, 0.38 eV is the correction for the cell's size, mostly for the ions' polarisation beyond it. The motion and its forces are only those within the cell. By the forces that set off that motion, the phonons' mean energy is 86 meV, and so the Huang–Rhys factor is 15. That makes the band 0.78 eV wide at half its height in the cold, and 0.81 eV at 300 K. The two states' parabolas cross 0.55 eV up, which is the classical barrier to capture without light. Any error in HSE06's gap passes into these energies. Stiff modes rule the phonons' mean energy, and far softer ones the atoms' motion, so that Huang–Rhys factor can't be trusted. The electron is taken from its band's edge, though by this method it first traps itself in this crystal, by 1.34 eV, which would lower the zero-phonon line by as much. In our tests in GaN, this method's emission peaks were 0.15 to 0.9 eV too low.", "These further numbers aren't settled. A state at a charge of +1 isn't counted, since this method can't put a further, loosely held hole on the same footing as the trapped first one. If it is counted, then by r²SCAN's own states, at +1, 0 and −1, without the trapped one, (+1/0) lies 0.83 eV above the valence-band top.", "By this method a hole also traps itself in the perfect crystal, by 1.06 eV, so no more than the rest of its depth binds it to the defect.", "O₂ is taken as no richer than at 1000 K and 1 bar, and all else is at 0 K. With the Fermi level less than 1.84 eV below the conduction-band bottom its energy is below zero, so it would form until it had pushed the Fermi level back.", "Only the nearest neighbours are listed, so longer bonds may be left out. HSE06 often makes so wide a gap too narrow, by a few tenths of an eV or, in the widest, by over 2 eV, so levels may lie further from one edge or both than is given, and one just inside the true gap may be missed. The edges' error also passes into the formation energies of charged states, and of those with a shallow or localised carrier."]}, "run_times": {"this_property": ["Our DFT code, r²SCAN single point (12 atoms, 75 k-points): 6 s on 4 vCPUs (AMD EPYC).", "Our DFT code, HSE06 single point with band energies (12 atoms, 32 k-points, bands at 1 k-point): 22 s on 16 vCPUs (AMD EPYC).", "Our DFT code, r²SCAN single point with band energies (12 atoms, 144 k-points, bands at 4 k-points): 9 s on 4 vCPUs (AMD EPYC).", "Our DFT code, r²SCAN DFPT Γ-point phonons, permittivity and Born charges with their ground state (12 atoms, 75 k-points, further k-points of its own for the field's response): 21 s on 16 vCPUs (AMD EPYC).", "pydefect, finite-size charge corrections, 17 runs: 2 to 3 s each on 4 vCPUs (AMD EPYC), summing to 42 s.", "Our DFT code, r²SCAN single point, 5 runs (48 atoms, 1 k-point): from 13 s to 29 s (spin-polarised) on 4 vCPUs (Intel Xeon), summing to 1.7 min.", "Our DFT code, r²SCAN single point with band energies (12 atoms, 144 k-points, bands at 14 k-points): 12 s on 4 vCPUs (Intel Xeon).", "Its runs, timed or not, include those on the perfect crystal, and any on an element, but not those behind its hull of competing phases."]}}